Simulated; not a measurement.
{"series": "SiH4* → SiH3* + H* on Mo₃Si(110)", "what_changes": "the layer that covers the face", "about": "These values are gathered from the members' own records, and the series may have further members that aren't given here. A pair of members is compared in the methods that have both. The methods disagree on it if two put it in opposite orders, each by more than any stated margin, and it's otherwise too close to tell if one is within that margin. Signs are counted likewise. A percentage is null where the mean size is within the margin. Agreement between methods doesn't show that they're right.", "quantities": [{"quantity": "the top above the free molecule, in eV", "methods_and_checks": ["Plane-wave PAW DFT. rev-vdW-DF2 made the structures and vibrations, from starts that learned potentials proposed, and r²SCAN+rVV10, optB88-vdW and RPBE are single points on those structures. optB88-vdW is close kin to rev-vdW-DF2, so their agreement shows little. RPBE has no dispersion, so it binds large fragments too weakly, to the slab and to each other. A star marks what is adsorbed. Energies are electronic, with no zero-point energy unless they say so. PET-MAD ran with D3 dispersion. A covered cell keeps its whole layer, and no barrier to getting through that is counted. Against 15 barriers of small molecules on Ru, Rh, Ir and NiAl, derived from measurements (three are those of functionals that match molecular beams, one of them RPBE), the mean absolute error was 0.41 eV (46% of the mean size) in rev-vdW-DF2, 0.50 (55%) in r²SCAN+rVV10, 0.35 (39%) in optB88-vdW and 0.16 (18%) in RPBE. On average rev-vdW-DF2 put the 7 from the gas 0.56 eV (77%) too low, the 5 splittings on the surface 0.29 eV (31%) too low and the 3 recombinations 0.28 eV (22%) too high. In rev-vdW-DF2, 29 differences between them of over 0.2 eV (0.87 on average) were 58% off, and 86% had the right sign. So rev-vdW-DF2 missed our pass mark (0.2 eV and 25%, with differences under 50% off and 85% right in sign). RPBE met it. Trends between faces are barely tested. No measured case had a halogen, a precursor or a large ligand, or was on Mo or a silicide. That check is of clean faces. Among spectators only two values were checked, water's binding among O on Ru and CO's barrier to burning among O on Rh (with 0.44 of a layer, against the measured 0.5), and the mean absolute error was 0.18 eV (20% of the mean size) in rev-vdW-DF2, 0.33 (37%) in r²SCAN+rVV10, 0.18 (21%) in optB88-vdW and 0.27 (30%) in RPBE. These are too few for a pass."], "members": [{"member": "none", "rev-vdW-DF2": -1.19, "r²SCAN+rVV10": -1.29, "optB88-vdW": -1.05, "RPBE": -0.63}, {"member": "CO*, 4 in the cell, or 3.0 a nm²", "rev-vdW-DF2": -1.19, "r²SCAN+rVV10": -1.29, "optB88-vdW": -1.04, "RPBE": -0.58}, {"member": "N(CH3)2*, 5 in the cell, or 3.7 a nm²", "note": "Its own record lists doubts. ", "rev-vdW-DF2": -0.68, "r²SCAN+rVV10": -0.74, "optB88-vdW": -0.63, "RPBE": 0.07}, {"member": "PF3*, 5 in the cell, or 3.7 a nm²", "note": "Its own record lists doubts. ", "rev-vdW-DF2": -0.82, "r²SCAN+rVV10": -0.94, "optB88-vdW": -0.7, "RPBE": 0.04}, {"member": "I*, 9 in the cell, or 6.7 a nm²", "note": "Its own record lists doubts. ", "rev-vdW-DF2": 0.67, "r²SCAN+rVV10": 0.66, "optB88-vdW": 0.81, "RPBE": 1.61}, {"member": "Br*, 10 in the cell, or 7.4 a nm²", "note": "Its own record lists doubts.", "rev-vdW-DF2": 0.5, "r²SCAN+rVV10": 0.45, "optB88-vdW": 0.61, "RPBE": 1.48}, {"member": "Cl*, 12 in the cell, or 8.9 a nm²", "note": "Its own record lists doubts. ", "rev-vdW-DF2": 0.91, "r²SCAN+rVV10": 0.85, "optB88-vdW": 1.16, "RPBE": 2.12}, {"member": "Si*, 12 in the cell, or 8.9 a nm²", "rev-vdW-DF2": 0.23, "r²SCAN+rVV10": 0.16, "optB88-vdW": 0.26, "RPBE": 0.64}, {"member": "F*, 24 in the cell, or 17.7 a nm²", "note": "Its own record lists doubts. ", "rev-vdW-DF2": 2.09, "r²SCAN+rVV10": 2.16, "optB88-vdW": 2.0, "RPBE": 3.08}, {"member": "O*, 24 in the cell, or 17.7 a nm²", "note": "Its own record lists doubts. ", "rev-vdW-DF2": 1.48, "r²SCAN+rVV10": 1.6, "optB88-vdW": 1.58, "RPBE": 2.23}, {"member": "Si*, 24 in the cell, or 17.7 a nm²", "note": "Its own record lists doubts.", "rev-vdW-DF2": 0.39, "r²SCAN+rVV10": 0.48, "optB88-vdW": 0.41, "RPBE": 1.05}], "agreement": {"margin": 0.05, "all methods but RPBE": {"on_each_member's_sign": {"agree": 11, "disagree": 0}, "on_each_pair's_order": {"agree": 53, "disagree": 0, "too_close_to_tell": 2}}, "all methods": {"on_each_member's_sign": {"agree": 9, "disagree": 1, "too_close_to_tell": 1}, "on_each_pair's_order": {"agree": 52, "disagree": 0, "too_close_to_tell": 3}}, "r²SCAN+rVV10 against rev-vdW-DF2": {"on_each_member's_sign": {"agree": 11, "disagree": 0}, "on_each_pair's_order": {"agree": 53, "disagree": 0, "too_close_to_tell": 2}, "mean_difference": -0.0264, "mean_absolute_difference_as_percent_of_the_mean_size": 8.4, "mean_absolute_difference_in_changes_between_members_as_percent_of_their_mean_size": 7.4}, "optB88-vdW against rev-vdW-DF2": {"on_each_member's_sign": {"agree": 11, "disagree": 0}, "on_each_pair's_order": {"agree": 54, "disagree": 0, "too_close_to_tell": 1}, "mean_difference": 0.0927, "mean_absolute_difference_as_percent_of_the_mean_size": 11.8, "mean_absolute_difference_in_changes_between_members_as_percent_of_their_mean_size": 7.8}, "RPBE against rev-vdW-DF2": {"on_each_member's_sign": {"agree": 9, "disagree": 1, "too_close_to_tell": 1}, "on_each_pair's_order": {"agree": 53, "disagree": 0, "too_close_to_tell": 2}, "mean_difference": 0.793, "mean_absolute_difference_as_percent_of_the_mean_size": 85.9, "mean_absolute_difference_in_changes_between_members_as_percent_of_their_mean_size": 21.3}}}]}